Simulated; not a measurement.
{"formula": "Li2NpSnSe4", "space_group": "P2/m", "property": "band gap", "method": {"name": "HSE06, without phonons or spin–orbit coupling", "program": "dft", "known_error": "We have no test on such magnets, and in our tests on four magnetic dioxides of actinides HSE06 missed the measured gap by 0.3 eV on average."}, "notes": ["Whether the gap is direct is judged in the zone of the magnetic cell, which is twice as large as the crystal's primitive cell and folds its bands.", "Spin–orbit coupling, which is left out, splits a partly filled f shell, and may change this gap markedly.", "The remaining notes are on the crystal's structure and ground state.", "A partly filled 5f shell has several states in r²SCAN, and a calculation can end in one that is up to 0.1 eV per atom above the lowest, with another gap and another ranking of the magnetic orders.", "The ground state's moments on neptunium are the spins alone, without the orbital moments that spin–orbit coupling brings. The real moments on neptunium, and their order, may be quite different, or they may vanish.", "r²SCAN puts the filled 5f levels of neptunium too high and the empty ones too low, so the real gap may be much wider than r²SCAN's.", "r²SCAN can choose the wrong magnetic order, or give one to a crystal that really has none."], "structure": {"cell": {"a": 6.828, "b": 4.127, "c": 7.324, "beta": 110.44}, "sites": [["Li", "1a", 0, 0, 0], ["Li", "1f", 0, 0.5, 0.5], ["Np", "1e", 0.5, 0.5, 0], ["Sn", "1g", 0.5, 0, 0.5], ["Se", "2m", 0.2477, 0, 0.7551], ["Se", "2n", 0.2492, 0.5, 0.2306]], "relaxed_in": "r²SCAN", "starting_structure": "a calculated one from the Alexandria database"}, "values": {"band_gap_eV": 0.58, "gap_type": "indirect", "least_direct_gap_eV": 0.64, "band_gap_with_spin_orbit_eV": null}, "ground_state": {"method": "r²SCAN", "program": "dft", "energy_above_hull_meV_per_atom": 47, "band_gap_eV": 0.07, "band_gap_with_spin_orbit_eV": 0.06, "magnetic_order": "antiferromagnetic"}, "notes_on_the_results": {"notes": ["HSE06 with spin–orbit coupling isn't set up here for magnets. The change that the coupling makes in r²SCAN would leave a gap of 0.57 eV, but what it does to this partly filled shell there needn't hold in HSE06."]}, "run_times": {"this_property": ["HSE06 single point with band energies, 3 runs (16 atoms, 18 k-points, spin-polarised): from 11 min (bands at 5 k-points) to 42 min (bands at 10 k-points) on 16 vCPUs (Intel Xeon), summing to 65 min.", "PBEsol+U single point, 2 runs (16 atoms, 8 k-points, spin-polarised): 16 s to 2.4 min each on 4 vCPUs (Intel Xeon).", "PBEsol+U search for the lowest filling of the orbitals (16 atoms, 8 k-points, spin-polarised, light settings): 2.2 min on 4 vCPUs (Intel Xeon).", "Together these used 18 vCPU-hours."]}}